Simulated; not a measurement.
{"formula": "GaAl2Sb3", "space_group": "Cc", "property": "self-trapping of a carrier as a small polaron", "of": {"carrier": "electron"}, "method": {"name": "r²SCAN+rVV10 supercell at one k-point, searched from several distortions in PBEsol, with the carrier's self-interaction avoided by taking its energy from an orbital of the distorted, neutral cell and its forces from a run with a twentieth of it", "program": "VASP 6.6.1, with our DFT code for the permittivities", "known_error": "In 34 cases in oxides and halides, of which only three were free holes, it agreed with measurement on whether a carrier traps itself."}, "notes": ["A starting distortion around a single atom was calculated for Ga and Al, and for no other element.", "Only a few of the crystal's bonds and sites were distorted, so a trap elsewhere isn't ruled out.", "The values leave out spin–orbit coupling.", "The remaining notes are on the crystal's structure and ground state.", "The gap in r²SCAN+rVV10 is typically 20 to 30% too narrow, by our tests.", "With spin–orbit coupling a gap in r²SCAN+rVV10 is usually too narrow, so it needn't be nearer the real one than the gap without."], "structure": {"cell": {"a": 7.518, "b": 13.024, "c": 7.519, "beta": 109.38}, "sites": [["Ga", "4a", 0, 0.0828, 0], ["Al", "4a", -0.0003, 0.2496, 0.5], ["Al", "4a", 0.0005, 0.4165, 1.0003], ["Sb", "4a", 0.1244, 0.0826, 0.3736], ["Sb", "4a", 0.1244, 0.2489, 0.8752], ["Sb", "4a", 0.1266, 0.4166, 0.3756]], "relaxed_in": "r²SCAN+rVV10", "starting_structure": "a calculated one from the Alexandria database"}, "values": {"trapping_energy_eV": 0.0}, "ground_state": {"method": "r²SCAN+rVV10", "program": "our DFT code", "energy_above_hull_meV_per_atom": 3, "magnetic_order": "none"}, "notes_on_the_results": {"notes": ["The supercell has 48 atoms, and its images lie 11.5 Å apart. In that cell, at one mean-value k-point, away from Γ, VASP relaxed three starting distortions with PBEsol, in which none bound the electron, and then the likeliest of them with r²SCAN+rVV10. In r²SCAN+rVV10, at that k-point, the undistorted cell's lowest empty orbital is 48% on Sb, 33% on Ga and 19% on Al, counting only what lies within spheres about the atoms, which would miss much of it if it is s-like.", "No self-trapped electron was found. From the likeliest starting structure it spread too far to count as localised in both functionals, even when the forces that it exerts on the atoms were artificially increased. So the trapping energy is given as 0. A large polaron, wider than the cell, isn't ruled out."]}, "run_times": {"this_property": ["Our DFT code, r²SCAN single point, 2 runs (12 atoms): 10 s (3×3×3 k-mesh) and 43 s (5×5×5 k-mesh) on 4 vCPUs.", "Our DFT code, r²SCAN single point with band energies (12 atoms, 3×3×3 k-mesh, bands at 76 k-points): 12 s on 16 vCPUs (Intel Xeon).", "Our DFT code, r²SCAN single point with band energies, 3 runs (12 atoms, 3×3×3 k-mesh): from 11 s (bands at 9 k-points) to 19 s (bands at 28 k-points) on 4 vCPUs (AMD EPYC), summing to 47 s.", "Our DFT code, r²SCAN DFPT Γ-point phonons, permittivity and Born charges with their ground state (12 atoms, 4×4×4 k-mesh, 6×6×6 k-mesh for the density and further k-points of its own for the field's response): 4.3 min on 16 vCPUs (AMD EPYC)."]}}